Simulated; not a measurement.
{"formula": "RbNiPS4", "space_group": "I4/mcm", "property": "refractive index and optical absorption", "method": {"name": "r²SCAN+rVV10 by independent particles, moved to HSE06's gap, without excitons, local fields, phonons or spin–orbit coupling", "program": "dft"}, "notes": ["The onsets share the error of HSE06's gap. In our tests on eight compounds of Cr, Fe, Co or Ni without moments, HSE06's gap was always wider than the measured one, by 0.5 to 2.3 eV, about as much as it lay above plain r²SCAN's.", "Coordinates of k are in the reciprocal axes of the conventional cell.", "The remaining notes are on the crystal's structure and ground state.", "The gap in r²SCAN+rVV10 is typically 20 to 30% too narrow, by our tests."], "caution": "Some of these results are doubtful; see the notes after them.", "values": {"refractive_index_at_long_wavelengths": 1.99, "electronic_permittivity": 3.97, "refractive_index_at_589_nm": 2.06, "refractive_index_at_589_nm_by_polarisation": {"across c": 1.92, "along c": 2.33}, "birefringence_at_long_wavelengths": 0.349, "birefringence_at_589_nm": 0.417, "abbe_number": 18, "onset_of_direct_absorption_at_1_per_μm_eV": 3.32, "onset_above_band_gap_eV": 0.43, "onset_of_direct_absorption_at_10_per_μm_eV": 3.48, "direct_absorption_at_589_nm_per_μm": 0, "efficiency_of_an_ideal_solar_cell_0.5_μm_thick_by_direct_absorption_percent": 1.9}, "structure": {"cell": {"a": 8.029, "c": 11.797}, "sites": [["Rb", "4a", 0, 0, 0.25], ["Ni", "4d", 0, 0.5, 0], ["P", "4b", 0, 0.5, 0.25], ["S", "16l", 0.1344, 0.6344, 0.1342]], "relaxed_in": "r²SCAN+rVV10", "starting_structure": "a calculated one from the Open Quantum Materials Database"}, "ground_state": {"method": "r²SCAN+rVV10", "program": "dft", "energy_above_hull_meV_per_atom": 27, "magnetic_order": "none"}, "notes_on_the_results": {"notes": ["The shift to HSE06's gap, of 1.78 eV, is probably set by d or f levels. It would then be false for the other transitions, and this spectrum far from the real one.", "Every transition is moved up by 1.78 eV, which makes the least direct gap 3.04 eV, as in HSE06. The band gap in HSE06 is 2.89 eV, and without phonons nothing is absorbed between the two.", "The transition across r²SCAN+rVV10's least direct gap, at the zone-boundary point k = (0.5, 0.5, 0), is forbidden or nearly so: its Kane energy 2|p|²/m is under 0.01 eV. The first transition at that point whose mean Kane energy is 1 eV or more lies 1.60 eV higher.", "Some polarisation reaches 1 per μm at 3.30 eV, and at 3.39 eV all of them do, a spread of 0.09 eV. By axis, it is first reached at 3.39 eV across c and 3.30 eV along c.", "Up to 10 eV, the mean ε₂, smoothed by 0.1 eV, has peaks of 1.5 at 3.6 eV, 4.6 at 5.3 eV, 3.6 at 6.1 eV and 6.5 at 7.6 eV.", "Sunlight (AM1.5G) offers 2.5 mA/cm² above the band gap of 2.89 eV, of which a film 500 nm thick on a mirror, with no reflection at its front, absorbs 0.8 by direct transitions. With only the radiative loss of a perfect absorber with that gap, a film's efficiency would be 1.9%. That is as uncertain as the absorption near the edge.", "The shift exceeds the gap that it corrects, so the strength of the absorption near the edge is uncertain."], "on_the_method": {"known_error": "In our test on pyrite, in which so large a shift was set by d levels, this method put the edge of absorption over 1 eV too high."}}, "run_times": {"this_property": ["HSE06 single point with band energies (14 atoms, 75 k-points, bands at 4 k-points): 42 s on 16 vCPUs (AMD EPYC).", "r²SCAN+rVV10 single point with independent-particle optics (14 atoms, 75 k-points, 135 bands, k·p interpolation between the k-points): 38 s on 4 vCPUs (AMD EPYC).", "r²SCAN+rVV10 single point with independent-particle optics (14 atoms, 75 k-points, 1 k-point for the optics, 32 empty bands): 24 s on 4 vCPUs (AMD EPYC).", "Together these used 15 vCPU-minutes."]}}